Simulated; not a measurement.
{"formula": "NaErSi2O6", "space_group": "C2/c", "property": "effective masses", "method": {"name": "r²SCAN without spin–orbit coupling or phonons, as the bare bands' conductivity masses, averaged over each edge's carriers at 300 K", "program": "Our DFT code and BoltzTraP2 26.3.1", "known_error": "We have no test with 4f electrons in the core, and in our tests against HSE06 with spin–orbit coupling, r²SCAN's mean masses were 8% off for the electrons of 12 semiconductors and 13% off for the holes of nine, which were mostly too light."}, "notes": ["A carrier's mass is the harmonic mean over directions.", "The distance to the next band is the least at one k-point, among the states within 0.1 eV of the edge.", "Real 4f levels, which are left out, can lie within the gap, and then take the place of a band edge.", "The remaining notes are on the crystal's structure and ground state.", "Er is calculated as trivalent, with its 4f electrons held in the core, so their moment and levels are left out. Its PAW file is pslibrary's, regenerated with an added f projector that was set by agreement with VASP.", "The gap in r²SCAN is usually too narrow, but the 4f levels that are left out, above all Pr's and Tb's, can really lie inside a wide gap, and make the real one narrower still."], "values": {"electron_mass_mₑ": 0.46, "electron_masses_by_direction_mₑ": {"at 8° from c": 0.44, "across that direction": 0.47}, "electron_density_of_states_mass_mₑ": 0.46, "effective_density_of_conduction_states_at_300_K_per_cm3": 7.8e+18, "conduction_bottom_at": "Γ", "distance_to_the_next_conduction_band_eV": 1.53, "hole_mass_mₑ": 2.6, "hole_masses_by_direction_mₑ": {"at 8° from [10−1]": 1.8, "along b": 2.3, "at 27° from [101]": 7.2}, "hole_density_of_states_mass_mₑ": 2.7, "effective_density_of_valence_states_at_300_K_per_cm3": 1.1e+20, "valence_top_at": "Γ", "distance_to_the_next_valence_band_eV": 0.1}, "structure": {"cell": {"a": 10.097, "b": 9.471, "c": 5.404, "beta": 107.03}, "sites": [["Na", "4e", 0, 0.1901, 0.25], ["Er", "4e", 0, 0.6113, 0.25], ["Si", "8f", 0.2087, 0.0838, 0.742], ["O", "8f", 0.1232, 0.4213, 0.1597], ["O", "8f", 0.1401, 0.2362, 0.6787], ["O", "8f", 0.1524, 0.0085, 0.9698]], "relaxed_in": "r²SCAN", "starting_structure": "a calculated one from the Alexandria database"}, "ground_state": {"method": "r²SCAN", "program": "our DFT code", "energy_above_hull_meV_per_atom": 0, "magnetic_order_without_4f_moments": "none"}, "run_times": {"this_property": ["Our DFT code, r²SCAN single point with band energies, 5 runs (20 atoms, 40 k-points): from 8 s (bands at 66 k-points) to 31 s (bands at 181 k-points) on 16 vCPUs (Intel Xeon), summing to 93 s.", "BoltzTraP2, band interpolation and Boltzmann transport (20 atoms, 5 bands, 490 irreducible k-points): 4 s on 4 vCPUs (AMD EPYC).", "Together these used 25 vCPU-minutes."]}}